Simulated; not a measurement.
{"formula": "Pd4Pt4Ag", "space_group": "I4/mmm", "property": "plasma frequency and Fermi velocity", "method": {"name": "r²SCAN", "program": "The DFT code and BoltzTraP2 26.3.1", "known_error": "In our tests on 28 metals, its plasma frequencies missed the measured ones by 13% in the median and were mostly too high, most of all in the magnets Fe and FeSn, at 1.7 and 2.6 times the measured."}, "notes": ["BoltzTraP2 interpolated the bands from 7017 irreducible k-points. The sums over the Fermi surface are at 300 K, without spin–orbit coupling. The plasma frequency is Drude's, unscreened. All electrons are taken to have one mean free path λ, which isn't calculated. Correlations that make electrons heavier are left out."], "values": {"plasma_frequency_eV": 5.6, "rms_fermi_velocity_1e5_m_per_s": 3.79, "resistivity_times_mean_free_path_1e-16_ohm_m2": 7.14, "lowest_plasma_frequency_eV": 5.58, "highest_plasma_frequency_eV": 5.65, "resistivity_times_mean_free_path_along_best_axis_1e-16_ohm_m2": 7.1, "resistivity_times_mean_free_path_along_worst_axis_1e-16_ohm_m2": 7.16}, "structure": {"cell": {"a": 8.409, "c": 3.885}, "sites": [["Pd", "8h", 0.3327, 0.3327, 0], ["Pt", "8i", 0.3349, 0, 0], ["Ag", "2a", 0, 0, 0]], "relaxed_in": "r²SCAN", "starting_structure": "a calculated one from the Alexandria database"}, "ground_state": {"method": "r²SCAN", "program": "dft", "energy_above_hull_meV_per_atom": 31, "magnetic_order": "none"}, "notes_on_the_results": {"notes": ["The plasma frequency is 5.58 eV in the ab plane and 5.65 along c, with a root mean square of 5.60. On their own k-mesh, these sums have 1.28 states per eV and atom at the Fermi level.", "The resistivity times λ is 7.16 × 10⁻¹⁶ Ω m² in the ab plane and 7.10 along c, with a harmonic mean of 7.14."]}, "run_times": {"this_property": ["r²SCAN single point with band energies (9 atoms, 320 k-points, bands at 78 k-points): 16 s on 4 vCPUs (AMD EPYC).", "r²SCAN single point with band energies, 20 runs (9 atoms, 320 k-points): from 8 s (bands at 159 k-points) to 20 s (bands at 806 k-points) on 16 vCPUs, summing to 5.0 min.", "BoltzTraP2, band interpolation and Boltzmann transport, 5 runs (9 atoms): from 18 s (11 bands, 357 irreducible k-points) to 53 s (12 bands, 2,418 irreducible k-points) on 4 vCPUs, summing to 2.5 min.", "BoltzTraP2, band interpolation and Boltzmann transport (9 atoms, 12 bands, 7,017 irreducible k-points): 4.3 min on 32 vCPUs (AMD EPYC).", "Together these used 3.8 vCPU-hours."]}}